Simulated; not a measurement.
{"formula": "Sr2Au4Ga3Sn", "space_group": "P-4m2", "property": "electric field gradients and quadrupole couplings", "method": {"name": "r²SCAN", "program": "dft", "known_error": "These runs use's own PAW data, which differ from the ground state's."}, "notes": ["The gradients are for atoms at rest. Vzz is the tensor's principal value of largest size. A coupling is the size of eQVzz/h, for the isotope's tabulated quadrupole moment Q (Stone, IAEA, INDC(NDS)-0833, 2021). A site's number counts its element's sites in the structure's order.", "Spin–orbit coupling is left out, which can move the gradients at and beside Au and Sn. In our tests it moved some heavy elements' by next to nothing, and Bi's in Bi₂Se₃ by over half."], "caution": "Some of these results are doubtful; see the notes after them.", "structure": {"cell": {"a": 4.547, "c": 10.776}, "sites": [["Sr", "2g", 0, 0.5, 0.2424], ["Au", "1a", 0, 0, 0], ["Au", "1b", 0.5, 0.5, 0], ["Au", "2g", 0, 0.5, 0.6443], ["Ga", "1c", 0.5, 0.5, 0.5], ["Ga", "2g", 0, 0.5, 0.8809], ["Sn", "1d", 0, 0, 0.5]], "relaxed_in": "r²SCAN", "starting_structure": "a calculated one from the Alexandria database"}, "values": {"sites": {"Sr": {"Vzz_1e21_V_per_m2": 1.64, "asymmetry": 0.31, "isotope": "87Sr", "quadrupole_coupling_size_MHz": 12.1, "highest_NQR_line_MHz": 2.0}, "Au1": {"Vzz_1e21_V_per_m2": 8.94, "asymmetry": 0.0, "Vzz_axis": "along c", "isotope": "197Au", "quadrupole_coupling_size_MHz": 118, "highest_NQR_line_MHz": 59.1}, "Au2": {"Vzz_1e21_V_per_m2": 9.68, "asymmetry": 0.0, "Vzz_axis": "along c", "isotope": "197Au", "quadrupole_coupling_size_MHz": 128, "highest_NQR_line_MHz": 64.0}, "Au3": {"Vzz_1e21_V_per_m2": 7.33, "asymmetry": 0.36, "Vzz_axis": "at right angles to c", "isotope": "197Au", "quadrupole_coupling_size_MHz": 97.0, "highest_NQR_line_MHz": 49.5}, "Ga1": {"Vzz_1e21_V_per_m2": -4.97, "asymmetry": 0.0, "isotope": "69Ga", "quadrupole_coupling_size_MHz": 20.5, "highest_NQR_line_MHz": 10.3}, "Ga2": {"Vzz_1e21_V_per_m2": -1.7, "asymmetry": 0.16, "isotope": "69Ga", "quadrupole_coupling_size_MHz": 7.01, "highest_NQR_line_MHz": 3.52}, "Sn": {"Vzz_1e21_V_per_m2": -11.3, "asymmetry": 0.0}}}, "ground_state": {"method": "r²SCAN", "program": "dft", "energy_above_hull_meV_per_atom": 4, "magnetic_order": "none"}, "notes_on_the_results": {"notes": ["By Löwdin's projections in the DFT code, Au1's d orbitals hold 9.61 electrons, and dxy + dx²−y² − (dxz + dyz)/2 − dz² is −0.01, with z along the axis of Vzz; Au2's d orbitals hold 9.61 electrons, and dxy + dx²−y² − (dxz + dyz)/2 − dz² is −0.01, with z along the axis of Vzz; Au3's d orbitals hold 9.59 electrons, and dxy + dx²−y² − (dxz + dyz)/2 − dz² is 0.00, with z along the axis of Vzz. These counts move charge from anions to cations, so they compare only between sites with like neighbours, and to about 0.03 electron. A positive imbalance makes Vzz more positive, but uneven p orbitals, which aren't counted, often outweigh it.", "The gradient at Au1, Au2 and Au3 is less sure than the known error says. Those of linear gold(I) were 11 to 38% too small, and those of square-planar gold(III) up to 1.9 mm/s off, most of all where the measured one is near zero.", "At Sr, Ga1, Ga2 and Sn, a coarser mesh of k-points may change the gradient by up to a quarter, or by 0.04 × 10²¹ V/m² where it is small."]}, "run_times": {"this_property": ["r²SCAN single point with electric field gradients (10 atoms, 1,800 k-points): 1.9 min on 4 vCPUs (Intel Xeon).", "r²SCAN single point with electric field gradients on a coarser k-mesh as a check (10 atoms, 784 k-points): 41 s on 4 vCPUs (Intel Xeon).", "r²SCAN single point (10 atoms, 384 k-points): 46 s on 4 vCPUs (AMD EPYC).", "Together these used 13 vCPU-minutes."]}}